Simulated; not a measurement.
{"formula": "C11H10Cl2N2O9", "space_group": "P2_12_12", "property": "effective masses", "method": {"name": "r²SCAN+rVV10 without spin–orbit coupling or phonons, as the bare bands' conductivity masses, averaged over each edge's carriers at 300 K", "program": "The DFT code and BoltzTraP2 26.3.1"}, "notes": ["A carrier's mass is the harmonic mean over directions.", "The distance to the next band is the least at one k-point, among the states within 0.1 eV of the edge.", "A density-of-states mass gives the effective density of states at 300 K, and can lie under the conductivity mass where a band isn't parabolic.", "Values are capped at 50 mₑ. A heavier mass is only rough, and the interpolation's noise can make it far too light.", "Coordinates of k are in the reciprocal axes of the conventional cell.", "The remaining notes are on the crystal's structure and ground state.", "In a crystal of molecules, the gap in r²SCAN+rVV10 was typically 35 to 45% narrower than by G₀W₀ in our tests."], "values": {"electron_mass_mₑ": 4.5, "electron_masses_by_direction_mₑ": {"along a": 2.8, "along c": 3.5, "along b": "over 50"}, "electron_density_of_states_mass_mₑ": 5.0, "effective_density_of_conduction_states_at_300_K_per_cm3": 2.8e+20, "conduction_bottom_at": "zone-boundary point k = (0, 0, 0.5)", "distance_to_the_next_conduction_band_eV": 0.0, "hole_mass_mₑ": 31, "hole_masses_by_direction_mₑ": {"along a": 15, "along c": 43, "along b": "over 50"}, "hole_density_of_states_mass_mₑ": 20, "effective_density_of_valence_states_at_300_K_per_cm3": 2.2e+21, "valence_top_at": "zone-boundary point k = (0, 0, 0.5)", "distance_to_the_next_valence_band_eV": 0.0}, "structure": {"cell": {"a": 8.43, "b": 14.665, "c": 5.521}, "sites": [["C", "2a", 0, 0, 0.2364], ["C", "4c", 0.128, 0.9528, 0.1011], ["C", "4c", 0.1131, 0.3691, 0.1036], ["C", "4c", 0.1763, 0.4447, 0.2148], ["C", "4c", 0.1942, 0.8757, 0.2045], ["C", "4c", 0.1927, 0.9873, 0.8882], ["H", "4c", 0.0101, 0.3325, 0.1688], ["H", "4c", 0.1241, 0.4706, 0.38], ["H", "4c", 0.1487, 0.8445, 0.3682], ["H", "4c", 0.1449, 0.0483, 0.8061], ["H", "4c", 0.1329, 0.2803, 0.8204], ["O", "2a", 0, 0, 0.4566], ["O", "4c", 0.099, 0.7491, 0.7051], ["O", "4c", 0.1076, 0.588, 0.6667], ["O", "4c", 0.1642, 0.169, 0.2043], ["O", "4c", 0.2471, 0.6809, 0.3889], ["N", "4c", 0.1809, 0.3367, 0.9006], ["Cl", "4c", 0.1978, 0.6713, 0.64]], "relaxed_in": "r²SCAN+rVV10", "starting_structure": "a measured one from the Crystallography Open Database"}, "ground_state": {"method": "r²SCAN+rVV10", "program": "dft", "energy_above_hull_meV_per_atom": 678, "magnetic_order": "none"}, "notes_on_the_results": {"notes": ["Electrons, whose edge lies at the zone-boundary point k = (0, 0, 0.5): 2.78 mₑ along a, 3.47 along c and 59 along b, with a harmonic mean of 4.52. Their density-of-states mass, with all bands and valleys, is 4.99 mₑ. At the edge's own wavevector, the next band lies 0.02 eV higher. Among the states within 0.1 eV of the edge, that vertical distance falls to zero.", "Holes, whose edge lies at the zone-boundary point k = (0, 0, 0.5): 14.6 mₑ along a, 42.7 along c and 200 along b, with a harmonic mean of 30.9. Their density-of-states mass, with all bands and valleys, is 19.9 mₑ. Two bands meet at the edge, to within 5 meV.", "The remaining notes are on the crystal's structure and ground state.", "Its volume ends 6% smaller than in the measured structure from which it began. The calculation leaves out thermal and zero-point expansion."], "on_the_method": {"known_error": "We have no test on crystals of molecules or on bands as narrow as its electrons' and holes', whose masses depend strongly on the functional, and whose real carriers often hop as small polarons."}}, "run_times": {"this_property": ["r²SCAN+rVV10 single point with band energies, 5 runs (68 atoms, 12 k-points): from 13 s (bands at 1 k-point) to 8.8 min (bands at 320 k-points) on 16 vCPUs (Intel Xeon), summing to 17 min.", "BoltzTraP2, band interpolation and Boltzmann transport (68 atoms, 18 bands, 126 irreducible k-points): 3 s on 4 vCPUs (AMD EPYC).", "Together these used 4.5 vCPU-hours."]}}